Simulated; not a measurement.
{"formula": "PdClF3", "space_group": "P1", "property": "relaxed structure and formation energy", "method": {"name": "r²SCAN+rVV10", "program": "dft", "known_error": "On layered crystals in our tests, it missed measured formation enthalpies by 0.08 eV per atom and volumes by 1.9% on average; but in 131 F-rich crystals, r²SCAN+rVV10, mostly without a U, made every volume smaller than the measured one, by 6% on average. Its competing phases and elements may have used any of our builds. Put on one zero, their energies agreed within 0.13 meV per atom in nine of ten, but about one magnetic run in fifty ended in another state."}, "notes": ["The hull is built from a list of measured and predicted phases of these elements, in the same method. Most of those were relaxed by a learned potential and then loosely by DFT, which in a few left the potential's cell as it was.", "In our tests the cohesive energies of 22 transition metals missed by 0.4 eV per atom on average, and a compound carries its elements' errors in proportion.", "The states at the Fermi level are averaged over about 0.1 eV.", "A label such as Pd1 counts that element's sites, in the structure's order.", "The formation energy is relative to fcc Pd (ferromagnetic in r²SCAN+rVV10, unlike the real metal; the moments lower that metal by about 10 meV per Pd atom), Cl₂ molecules and F₂ molecules.", "Without a U, r²SCAN+rVV10 can turn an insulating oxide or halide with moments into a metal.", "r²SCAN+rVV10 can give a metal moments that are too large, or that the real one lacks, and can choose the wrong order."], "caution": "Some of these results are doubtful; see the notes after them.", "structure": {"cell": {"a": 6.335, "b": 8.008, "c": 6.902, "alpha": 89.99, "beta": 95.68, "gamma": 90}, "sites": [["Pd", "1a", 0, 0, 0], ["Pd", "1a", 0.0007, 0.4996, 0.0022], ["Pd", "1a", 0.4993, 0.9996, 0.0007], ["Pd", "1a", 0.4999, 0.5, 0.0019], ["Cl", "1a", 0.5817, 0.7488, 0.4832], ["Cl", "1a", 0.5849, 0.2508, 0.4803], ["Cl", "1a", 0.8961, 0.7503, 0.5286], ["Cl", "1a", 0.8989, 0.2497, 0.5325], ["F", "1a", 0.0015, 0.7472, 0.9988], ["F", "1a", 0.0054, 0.2525, 0.0323], ["F", "1a", 0.2493, 0.494, 0.8144], ["F", "1a", 0.2502, 0.0052, 0.812], ["F", "1a", 0.2876, 0.5065, 0.1877], ["F", "1a", 0.2886, 0.9935, 0.1874], ["F", "1a", 0.4978, 0.7502, 0.9865], ["F", "1a", 0.4997, 0.2493, 0.0054], ["F", "1a", 0.7101, 0.0049, 0.8162], ["F", "1a", 0.7129, 0.4944, 0.8188], ["F", "1a", 0.7499, 0.9938, 0.186], ["F", "1a", 0.7515, 0.5062, 0.1866]], "relaxed_in": "r²SCAN+rVV10", "before_relaxation": {"source": "a calculated one from the Alexandria database", "space_group": "P1", "cell": {"a": 4.085, "b": 6.487, "c": 8.491, "alpha": 103.43, "beta": 97.44, "gamma": 90.34}, "sites": [["Pd", "1a", 0, 0, 0], ["Pd", "1a", 0.001, 0.5011, 0.0008], ["Cl", "1a", 0.5832, 0.6054, 0.4379], ["Cl", "1a", 0.6515, 0.9081, 0.5519], ["F", "1a", 0.0433, 0.3124, 0.1576], ["F", "1a", 0.044, 0.7837, 0.1585], ["F", "1a", 0.4955, 0.9986, 0.9836], ["F", "1a", 0.5009, 0.5005, 0.0007], ["F", "1a", 0.9569, 0.2207, 0.8417], ["F", "1a", 0.9585, 0.686, 0.8434]]}}, "values": {"formation_energy_eV_per_atom": -1.161, "energy_above_hull_meV_per_atom": 83, "cohesive_energy_eV_per_atom": 2.84, "band_gap_eV": 0.0, "states_at_fermi_level_per_eV_per_atom": 0.27, "unenhanced_sommerfeld_coefficient_mJ_per_K2_per_mol_of_atoms": 0.63, "density_g_per_cm3": 3.79, "volume_Å3_per_atom": 17.42, "magnetic_order": "antiferromagnetic", "kind_of_order_is_decided_in_this_method": true, "net_moment_μB_per_formula_unit": 0.0, "dimensions_of_bonding": 2, "is_polar": true, "nearest_neighbours_Å": {"Pd–F": 1.93, "Cl–Cl": 1.99}, "neighbours": {"Pd1 and Pd2": "6 F at 1.98 to 2.15 Å [PdF₆ octahedron, angles 73 to 107°]", "Pd3 and Pd4": "6 F at 1.93 to 2.01 Å [PdF₆ octahedron, angles 81 to 98°]", "Cl1, Cl2, Cl3 and Cl4": "1 Cl at 1.99 Å", "F1, F2, F7 and F8": "2 Pd at 1.98 to 2.03 Å (168 to 179° apart)", "F3, F4, F5, F6, F9, F10, F11 and F12": "2 Pd at 1.93 to 2.15 Å (101 to 103° apart)"}, "shortest_distances_of_other_pairs_Å": {"Pd–Pd": 3.16}, "lowest_mixture_of_other_formulas": [{"formula": "PdF3", "space_group": "R-3", "share_of_atoms": 0.8, "formation_energy_eV_per_atom": -1.502, "structure_is_from": "our own calculations"}, {"formula": "Cl2", "space_group": "Cmce", "share_of_atoms": 0.2, "formation_energy_eV_per_atom": -0.207, "structure_is_from": "the Materials Project"}], "energy_above_that_mixture_meV_per_atom": 83}, "notes_on_the_results": {"notes": ["DFT reaches this structure both by itself and after a learned potential has taken the relaxation's first steps. No distortion of lower symmetry was looked for, except any that an order of spins or orbitals brings, so the crystal may be unstable against one.", "The crystal's structure is within 0.1 Å of space group Pm.", "The crystal's relaxation began in space group P1 with 10 atoms in the primitive cell, and didn't keep that symmetry.", "Through its 6 F, each Pd shares edges with 2 Pd, and corners with 2 Pd (Pd–F–Pd 168 to 179°). That count leaves out Cl.", "The strongest bonds, judged by their lengths, form layers and separate Cl₂ groups, and the shortest contact between those is Cl–F at 3.08 Å.", "No other structure of this formula was found to lie lower.", "A non-collinear magnetic order, of which none was calculated, is likely to be lower."]}, "run_times": {"relaxation_and_ground_state": ["The learned potential PET-MAD, first guess at the structure, which DFT may not use (10 atoms): 13 s on 4 vCPUs (AMD EPYC).", "r²SCAN+rVV10 single point (10 atoms, 48 k-points, spin-polarised): 16 s on 4 vCPUs (AMD EPYC).", "r²SCAN+rVV10 single point, 26 runs: from 10 s (10 atoms, 160 k-points, spin-polarised, light settings) to 3.9 min (40 atoms, 48 k-points, spin-polarised, light settings) on 16 vCPUs, summing to 15 min.", "r²SCAN+rVV10 relaxation, 12 runs: from 22 s (10 atoms, 90 k-points, spin-polarised, 4 steps) to 19 min (40 atoms, 72 k-points, spin-polarised, 9 steps) on 16 vCPUs, summing to 42 min.", "r²SCAN+rVV10 single point with band energies (40 atoms, 126 k-points, bands at 225 k-points, spin-polarised): 20 min on 16 vCPUs (Intel Xeon).", "Together these used 21 vCPU-hours."]}}